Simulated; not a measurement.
{"formula": "Mn5Co6Ga", "space_group": "Cmmm", "property": "relaxed structure and formation energy", "method": {"name": "r²SCAN", "program": "dft", "known_error": "On magnetic metals in our tests, it missed measured formation enthalpies by 0.08 eV per atom and volumes by 2% on average. Its competing phases and elements may have used one too. Put on one zero, their energies agreed within 0.13 meV per atom in nine of ten, but about one magnetic run in fifty ended in another state."}, "notes": ["A learned potential took the relaxation's first steps, and DFT finished it. No distortion of lower symmetry was looked for, except any that an order of spins or orbitals brings, so the crystal may be unstable against one.", "The hull is built from a list of measured and predicted phases of these elements, in the same method. Most of those were relaxed by a learned potential and then loosely by DFT, which in a few left the potential's cell as it was.", "In our tests the cohesive energies of 22 transition metals missed by 0.4 eV per atom on average, and a compound carries its elements' errors in proportion.", "The states at the Fermi level are averaged over about 0.1 eV.", "A label such as Mn1 counts that element's sites, in the structure's order.", "The formation energy is relative to antiferromagnetic δ-Mn (lower in r²SCAN than its usual form), ferromagnetic fcc Co (lower in r²SCAN than its usual form) and α-Ga.", "Our list of phases has no other structure of this formula, so none was compared.", "r²SCAN puts the magnetic metals Cr, Fe and Co too low in energy beside many of their compounds, so one that has been made can seem unstable, most of all where that element is among its competing phases. In our tests, the formation energies of CoSb, Co₂P, Zr₂Co, HfCo₂, FeGe, FeSi and Cr₃Si lay about 0.1 to 0.2 eV per atom above measured ones, but those of Pt's alloys with Cr or Fe (CrPt₃, FePt, FePt₃ and Fe₃Pt) lay about as far below.", "r²SCAN can give a metal moments that are too large, or that the real one lacks, and can choose the wrong order.", "r²SCAN's large moments on Mn made several metals' volumes over 5% too large in our tests."], "values": {"formation_energy_eV_per_atom": -0.148, "energy_above_hull_meV_per_atom": 53, "cohesive_energy_eV_per_atom": 4.09, "band_gap_eV": 0.0, "states_at_fermi_level_per_eV_per_atom": 0.59, "unenhanced_sommerfeld_coefficient_mJ_per_K2_per_mol_of_atoms": 1.39, "density_g_per_cm3": 8.45, "volume_Å3_per_atom": 11.43, "magnetic_order": "ferromagnetic", "kind_of_order_is_decided_in_this_method": true, "net_moment_μB_per_formula_unit": 20.05, "dimensions_of_bonding": 3, "is_polar": false, "nearest_neighbours_Å": {"Mn–Co": 2.43, "Co–Ga": 2.48}, "neighbours": {"Mn1": "8 Co (4 at 2.43 and 4 at 2.47 Å), 4 Mn at 2.84 Å and 2 Ga at 2.84 Å", "Mn2": "8 Co (2 at 2.43, 2 at 2.44 and 4 at 2.45 Å) and 6 Mn (2 at 2.83 and 4 at 2.84 Å)", "Mn3": "8 Co at 2.47 Å, 2 Ga at 2.82 Å and 4 Mn (2 at 2.84 and 2 at 2.87 Å)", "Co1": "6 Mn (2 at 2.43, 2 at 2.44 and 2 at 2.47 Å), 2 Ga at 2.48 Å and 6 Co (1 at 2.76, 4 at 2.85 and 1 at 2.93 Å)", "Co2": "7 Mn (1 at 2.43, 2 at 2.45 and 4 at 2.47 Å), 1 Ga at 2.48 Å and 6 Co at 2.81 to 2.87 Å", "Ga": "8 Co at 2.48 Å and 6 Mn (4 at 2.82 and 2 at 2.84 Å)"}, "lowest_mixture_of_other_formulas": [{"formula": "Mn2Co", "space_group": "I4/mmm", "share_of_atoms": 0.383, "formation_energy_eV_per_atom": -0.227, "structure_is_from": "our own calculations"}, {"formula": "Mn4Co11Ga5", "space_group": "R-3m", "share_of_atoms": 0.333, "formation_energy_eV_per_atom": -0.213, "structure_is_by_analogy": true}, {"formula": "MnCo2", "space_group": "Cmmm", "share_of_atoms": 0.283, "formation_energy_eV_per_atom": -0.151, "structure_is_from": "our own calculations"}], "energy_above_that_mixture_meV_per_atom": 53}, "structure": {"cell": {"a": 4.006, "b": 12.036, "c": 5.69}, "sites": [["Mn", "2a", 0, 0, 0], ["Mn", "4i", 0, 0.333, 0], ["Mn", "4j", 0, 0.3352, 0.5], ["Co", "4l", 0, 0.5, 0.2423], ["Co", "8n", 0, 0.1683, 0.2476], ["Ga", "2d", 0, 0, 0.5]], "relaxed_in": "r²SCAN", "before_relaxation": {"source": "a calculated one from the Alexandria database", "space_group": "Cmmm", "cell": {"a": 4.031, "b": 12.108, "c": 5.709}, "sites": [["Mn", "2a", 0, 0, 0], ["Mn", "4i", 0, 0.3331, 0], ["Mn", "4j", 0, 0.3353, 0.5], ["Co", "4l", 0, 0.5, 0.2412], ["Co", "8n", 0, 0.1689, 0.2469], ["Ga", "2d", 0, 0, 0.5]]}}, "notes_on_the_results": {"notes": ["The relaxed crystal is itself among the listed phases, one from Alexandria."]}, "run_times": {"relaxation_and_ground_state": ["The learned potential PET-OMat, first guess at the structure, which DFT may not use (12 atoms): 10 s on 4 vCPUs (Intel Xeon).", "r²SCAN single point, 24 runs (spin-polarised): from 14 s (12 atoms, 320 k-points, light settings) to 96 s (24 atoms, 160 k-points, light settings) on 4 vCPUs, summing to 15 min.", "r²SCAN single point, 2 runs (24 atoms, spin-polarised): 3 s (324 k-points) and 4 s (210 k-points, light settings) on one H100 GPU.", "r²SCAN single point (48 atoms, 80 k-points, spin-polarised, light settings): 71 s on 16 vCPUs (Intel Xeon).", "r²SCAN relaxation, 3 runs (spin-polarised): from 11 s (12 atoms, 320 k-points, 5 steps) to 2.0 min (48 atoms, 70 k-points, 7 steps) on 16 vCPUs, summing to 2.5 min.", "r²SCAN relaxation, 2 runs (24 atoms, spin-polarised): 5 s (140 k-points, 6 steps) and 5 s (324 k-points, 4 steps) on one H100 GPU.", "r²SCAN single point, 2 runs (12 atoms, 320 k-points, spin-polarised, light settings): 95 s to 2.7 min each on 4 vCPUs (Intel Xeon 6975P-C).", "r²SCAN single point, 3 runs (12 atoms, 320 k-points, spin-polarised, light settings): 1.8 to 3.4 min each on 16 vCPUs, summing to 8.5 min.", "r²SCAN single point, 2 runs (spin-polarised, light settings): 42 s (12 atoms, 320 k-points) and 2.8 min (24 atoms, 160 k-points) on one H100 GPU.", "r²SCAN single point, 5 runs (24 atoms, 160 k-points, spin-polarised, light settings): 2.3 to 5.2 min each on 32 vCPUs, summing to 18 min.", "r²SCAN single point, with its SCF unconverged, 8 runs (spin-polarised, light settings): from 4.3 min (12 atoms, 320 k-points) to 16 min (24 atoms, 160 k-points) on 4 vCPUs, summing to 88 min.", "r²SCAN single point, with its SCF unconverged (24 atoms, 160 k-points, spin-polarised, light settings): 2.8 min on 16 vCPUs (AMD EPYC).", "r²SCAN relaxation, with its SCF unconverged (24 atoms, 140 k-points, spin-polarised, 4 steps): 72 s on one H100 GPU.", "r²SCAN relaxation (24 atoms, 140 k-points, spin-polarised, 18 steps): 22 min on 32 vCPUs (AMD EPYC).", "r²SCAN single point with band energies (12 atoms, 576 k-points, bands at 261 k-points, spin-polarised): 41 s on 16 vCPUs (Intel Xeon).", "r²SCAN single point with band energies (12 atoms, 576 k-points, bands at 10 k-points, spin-polarised): 74 s on 4 vCPUs (Intel Xeon Platinum 8488C).", "Together these used 33 vCPU-hours and 5.0 min of an H100."]}}